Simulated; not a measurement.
{"material": "BaGe on c-BN(001)", "family": "contacts to nitride semiconductors", "design": {"semiconductor": "c-BN", "face": "(001)", "contact": "BaGe"}, "name": "BaGe on c-BN(001)", "semiconductor": "c-BN", "semiconductor_face": "(001)", "contact": "BaGe", "contact_structure": "relaxed from COD 2311050", "contact_space_group": "Cmcm", "spin": "none, so any magnetic order is left out", "terminating_element": null, "segregated_element": null, "method": "Periodic cells of alternating semiconductor and contact, each with two interfaces and its own orientation of the contact, which takes the strain. The learned potential PET-MAD chose each cell's endings and arrangement. Our DFT code then relaxed all but the semiconductor's middle in r²SCAN (PAW, 480 eV). A barrier joins r²SCAN's Fermi level to the bulk's HSE06 band edges through the electrostatic potential in that middle, with spin–orbit coupling in the valence edge. It and the interface energy are means of the cell's two interfaces. The interface energy is against the bulk semiconductor and the strained contact, whose strain energy is the learned potential's, at the chemical potentials given, which are in the middle of any range that is left free, and against the pure element for any added atoms. That with no reservoir has each cell at the potentials that favour it least, of those that the two crystals allow. A relaxation has settled once its forces are under 0.12 eV/Å and the next step promises under 0.03 eV, or once they are under 0.35 eV/Å and two steps have gained under 0.03 eV.", "check_against_measurements": {"summary": "This method failed its comparison with measurements on such contacts. Against published electron barriers of 13 contacts on GaN and AlN, it was 1.16 eV off (root mean square), though studies of n-type and p-type layers differ by more than that among themselves. Within one study, the difference between two contacts was 1.00 eV off, which is worse than the 0.42 eV of predicting none. AlGaN₂, BN, most compounds and interface energies are unchecked. That comparison came before the search was made to favour stoichiometric faces, and a rerun of most of its cases was still worse than predicting none. The calculated gaps of GaN and AlN are 3.15 and 5.61 eV, against a measured 3.43 (Liu et al., MRS Proceedings) and 6.02 (Physical Review B 82, 075208, 2010). So these values are this method's, and aren't known to be a real contact's.", "properties": {}}, "notes": ["with one cell, the barrier is that of the arrangement found, and another search could give a different one", "every interface is clean and at 0 K; the search lets the outer 3 to 4 Å of each crystal mix, which for a reactive metal can take up most or all of the contact, as that may be only 11 Å thick", "the search is short and can miss the lowest arrangement, and the barriers have no image lowering or band bending", "the k-mesh is shifted to leave out the zone's centre, so states at a band's very edge aren't sampled; a negative barrier means that the Fermi level lies in the band, and its size is rough", "VASP supplied the band edges' small steps from the k-mesh to the true extrema, and the spin–orbit shift", "in choosing the cells, any more or less N than a stoichiometric face has was priced at whichever end of the semiconductor's range of chemical potentials favours it least"], "electron_barrier_eV": 2.72, "hole_barrier_eV": 3.06, "hse06_band_gap_eV": 5.78, "interface_energy_J_per_m2": 4.19, "interface_energy_with_no_reservoir_J_per_m2": 4.48, "values_are": "means over the cells", "cells_without_a_result": 0, "barrier_standard_error_eV": 1.5, "barrier_standard_error_is": "from the difference between a cell's two interfaces", "chemical_potentials_against_the_elements_eV": {"B": -1.32, "N": -1.32, "Ba": -0.72, "Ge": -0.72}, "cells": [{"contact_face": "(021)", "contact_strains_percent": [3.3, 0.6], "area_angstrom2": 39.2, "formula": "B57Ba8Ge6N57", "electron_barrier_eV": 2.72, "hole_barrier_eV": 3.06, "interface_energy_J_per_m2": 4.19, "rough_electron_barriers_at_the_semiconductors_upper_and_lower_faces_from_the_field_in_its_middle_eV": [4.22, 1.23], "k_mesh": [6, 4, 1], "largest_force_eV_per_angstrom": 0.207, "relaxation_settled": true, "thickest_mixed_layer_angstrom": 0.0, "contact_atoms": 14, "contact_atoms_over_3.6_angstrom_from_the_semiconductors": 9, "structure_from_the_learned_potential": {"lattice_angstrom": [[-5.11, 0.0, 0.0], [-2.555, -7.665, 0.0], [2.534, 2.987, 31.422]], "species": ["Ge", "Ba", "Ba", "N", "N", "N", "B", "B", "B", "B", "B", "B", "N", "N", "N", "N", "N", "N", "B", "B", "B", "B", "B", "B", "N", "N", "N", "N", "N", "N", "B", "B", "B", "B", "B", "B", "N", "N", "N", "N", "N", "N", "B", "B", "B", "B", "B", "B", "N", "N", "N", "N", "N", "N", "B", "B", "B", "B", "B", "B", "N", "N", "N", "N", "N", "N", "B", "B", "B", "B", "B", "B", "N", "N", "N", "N", "N", "N", "B", "B", "B", "B", "B", "B", "N", "N", "N", "N", "N", "N", "B", "B", "B", "B", "B", "B", "N", "N", "N", "N", "N", "N", "B", "B", "B", "B", "B", "B", "N", "N", "N", "N", "N", "N", "B", "B", "B", "Ba", "Ba", "Ge", "Ge", "Ba", "Ba", "Ge", "Ge", "Ba", "Ba", "Ge"], "cartesian_positions_angstrom": [[-1.26, -2.547, -12.007], [-3.811, -0.689, -10.454], [-3.816, -4.323, -10.413], [-3.829, -2.548, -8.173], [-6.383, -7.457, -8.068], [-3.828, -5.321, -8.07], [-4.822, -2.554, -7.167], [-2.839, -2.552, -7.164], [-5.378, -7.615, -7.092], [-2.821, -5.159, -7.098], [-4.828, -5.156, -7.09], [-7.387, -7.616, -7.088], [-5.141, -1.273, -6.386], [-2.524, -1.27, -6.382], [-2.526, -3.842, -6.388], [-5.145, -3.838, -6.384], [-5.113, -6.386, -6.262], [-2.558, -6.386, -6.261], [-1.281, -3.827, -5.421], [-1.276, -1.271, -5.419], [-3.831, -3.832, -5.369], [-3.832, -1.274, -5.365], [-6.39, -6.368, -5.334], [-3.834, -6.405, -5.333], [-1.272, -2.55, -4.547], [-3.829, -2.556, -4.528], [-6.394, -5.09, -4.513], [-1.282, -0.014, -4.506], [-6.385, -7.67, -4.503], [-3.831, -5.103, -4.503], [-5.118, -5.103, -3.587], [-5.113, -2.553, -3.6], [-2.55, -5.102, -3.582], [-2.541, -2.554, -3.601], [-2.551, -0.006, -3.581], [-0.004, -0.007, -3.586], [-5.11, -3.832, -2.71], [-5.11, -1.278, -2.71], [-2.555, -3.832, -2.71], [-2.555, -1.278, -2.71], [-5.11, -6.387, -2.71], [-2.555, -6.387, -2.71], [-3.832, -6.387, -1.807], [-3.832, -3.832, -1.807], [-6.387, -6.387, -1.807], [-1.278, -3.832, -1.807], [-1.278, -1.278, -1.807], [-3.832, -1.278, -1.807], [-3.832, -5.11, -0.903], [-3.832, -2.555, -0.903], [-6.387, -5.11, -0.903], [-1.278, -2.555, -0.903], [-1.278, 0.0, -0.903], [-3.832, 0.0, -0.903], [0.0, 0.0, 0.0], [-2.555, -5.11, 0.0], [-2.555, 0.0, 0.0], [-5.11, -5.11, 0.0], [-5.11, -2.555, 0.0], [-2.555, -2.555, 0.0], [-2.555, -6.387, 0.903], [-2.555, -3.832, 0.903], [-5.11, -6.387, 0.903], [-5.11, -3.832, 0.903], [-5.11, -1.278, 0.903], [-2.555, -1.278, 0.903], [-3.832, -1.278, 1.807], [-6.387, -6.387, 1.807], [-1.278, -1.278, 1.807], [-3.832, -6.387, 1.807], [-3.832, -3.832, 1.807], [-1.278, -3.832, 1.807], [-3.832, 0.0, 2.71], [-6.387, -5.11, 2.71], [-1.278, 0.0, 2.71], [-3.832, -5.11, 2.71], [-3.832, -2.555, 2.71], [-1.278, -2.555, 2.71], [-2.554, -2.55, 3.61], [-2.554, -0.001, 3.614], [-5.109, -2.556, 3.611], [0.001, -0.002, 3.612], [-2.553, -5.109, 3.611], [-5.11, -5.108, 3.611], [-2.549, -6.392, 4.507], [-5.107, -6.389, 4.509], [-5.11, -3.828, 4.51], [-2.55, -3.825, 4.504], [-2.554, -1.278, 4.519], [-5.106, -1.28, 4.513], [-1.276, -3.827, 5.404], [-3.827, -3.831, 5.404], [-6.383, -6.39, 5.406], [-3.826, -6.387, 5.408], [-1.272, -1.28, 5.422], [-3.831, -1.278, 5.424], [-3.827, -5.105, 6.278], [-6.383, -5.107, 6.293], [-1.274, -0.004, 6.308], [-3.831, -2.544, 6.321], [-1.277, -2.57, 6.328], [-6.386, -7.664, 6.334], [-5.144, -5.112, 7.205], [-2.508, -5.12, 7.208], [-7.648, -7.622, 7.24], [-2.563, -2.6, 7.239], [-5.12, -7.62, 7.237], [-5.098, -2.597, 7.238], [-5.066, -6.385, 8.09], [-2.59, -6.388, 8.096], [-2.588, -3.832, 8.11], [-5.068, -3.828, 8.109], [-2.527, -1.279, 8.139], [-5.123, -1.28, 8.141], [-1.272, -1.258, 8.616], [-3.83, -4.255, 8.657], [-3.83, -5.996, 8.68], [-6.384, -5.168, 10.147], [-3.825, -1.466, 10.53], [-3.834, -7.309, 12.137], [-3.83, -4.799, 12.748], [-1.275, -2.709, 13.873], [-6.392, -6.751, 14.199], [-3.834, -4.69, 15.346], [-3.833, -2.223, 16.156], [-3.836, -7.806, 17.299], [-1.282, -4.192, 17.605], [-3.836, -2.131, 18.772]]}, "structure_relaxed_in_r2scan": {"lattice_angstrom": [[-5.11, 0.0, 0.0], [-2.555, -7.665, 0.0], [2.549, 3.034, 31.451]], "species": ["Ge", "Ba", "Ba", "N", "N", "N", "B", "B", "B", "B", "B", "B", "N", "N", "N", "N", "N", "N", "B", "B", "B", "B", "B", "B", "N", "N", "N", "N", "N", "N", "B", "B", "B", "B", "B", "B", "N", "N", "N", "N", "N", "N", "B", "B", "B", "B", "B", "B", "N", "N", "N", "N", "N", "N", "B", "B", "B", "B", "B", "B", "N", "N", "N", "N", "N", "N", "B", "B", "B", "B", "B", "B", "N", "N", "N", "N", "N", "N", "B", "B", "B", "B", "B", "B", "N", "N", "N", "N", "N", "N", "B", "B", "B", "B", "B", "B", "N", "N", "N", "N", "N", "N", "B", "B", "B", "B", "B", "B", "N", "N", "N", "N", "N", "N", "B", "B", "B", "Ba", "Ba", "Ge", "Ge", "Ba", "Ba", "Ge", "Ge", "Ba", "Ba", "Ge"], "cartesian_positions_angstrom": [[-1.256, -2.6, -12.023], [-3.829, -0.733, -10.377], [-3.816, -4.344, -10.392], [-3.832, -2.552, -8.242], [-6.382, -7.406, -8.099], [-3.829, -5.358, -8.083], [-4.826, -2.552, -7.219], [-2.84, -2.551, -7.217], [-5.372, -7.604, -7.126], [-2.828, -5.175, -7.111], [-4.829, -5.176, -7.11], [-7.393, -7.602, -7.124], [-5.109, -1.267, -6.377], [-2.551, -1.267, -6.375], [-2.544, -3.846, -6.384], [-5.119, -3.847, -6.387], [-5.112, -6.39, -6.248], [-2.552, -6.388, -6.245], [-1.275, -3.829, -5.462], [-1.274, -1.276, -5.465], [-3.833, -3.835, -5.417], [-3.831, -1.272, -5.409], [-6.386, -6.364, -5.354], [-3.832, -6.41, -5.354], [-1.279, -2.552, -4.554], [-3.835, -2.557, -4.525], [-6.385, -5.088, -4.51], [-1.274, -0.018, -4.509], [-6.384, -7.671, -4.498], [-3.827, -5.1, -4.502], [-5.107, -5.1, -3.6], [-5.119, -2.555, -3.614], [-2.55, -5.101, -3.598], [-2.549, -2.555, -3.615], [-2.551, -0.009, -3.598], [0.002, -0.009, -3.598], [-5.11, -3.832, -2.71], [-5.11, -1.278, -2.71], [-2.555, -3.832, -2.71], [-2.555, -1.278, -2.71], [-5.11, -6.387, -2.71], [-2.555, -6.387, -2.71], [-3.832, -6.387, -1.807], [-3.832, -3.832, -1.807], [-6.387, -6.387, -1.807], [-1.278, -3.832, -1.807], [-1.278, -1.278, -1.807], [-3.832, -1.278, -1.807], [-3.832, -5.11, -0.903], [-3.832, -2.555, -0.903], [-6.387, -5.11, -0.903], [-1.278, -2.555, -0.903], [-1.278, 0.0, -0.903], [-3.832, 0.0, -0.903], [0.0, 0.0, 0.0], [-2.555, -5.11, 0.0], [-2.555, 0.0, 0.0], [-5.11, -5.11, 0.0], [-5.11, -2.555, 0.0], [-2.555, -2.555, 0.0], [-2.555, -6.387, 0.903], [-2.555, -3.832, 0.903], [-5.11, -6.387, 0.903], [-5.11, -3.832, 0.903], [-5.11, -1.278, 0.903], [-2.555, -1.278, 0.903], [-3.832, -1.278, 1.807], [-6.387, -6.387, 1.807], [-1.278, -1.278, 1.807], [-3.832, -6.387, 1.807], [-3.832, -3.832, 1.807], [-1.278, -3.832, 1.807], [-3.832, 0.0, 2.71], [-6.387, -5.11, 2.71], [-1.278, 0.0, 2.71], [-3.832, -5.11, 2.71], [-3.832, -2.555, 2.71], [-1.278, -2.555, 2.71], [-2.555, -2.558, 3.621], [-2.556, 0.0, 3.621], [-5.11, -2.557, 3.621], [0.0, 0.0, 3.622], [-2.554, -5.11, 3.621], [-5.112, -5.11, 3.621], [-2.555, -6.39, 4.512], [-5.109, -6.39, 4.512], [-5.11, -3.831, 4.513], [-2.555, -3.831, 4.513], [-2.557, -1.28, 4.51], [-5.108, -1.28, 4.511], [-1.277, -3.829, 5.426], [-3.833, -3.84, 5.427], [-6.387, -6.387, 5.421], [-3.832, -6.385, 5.427], [-1.278, -1.277, 5.425], [-3.832, -1.274, 5.428], [-3.832, -5.109, 6.294], [-6.388, -5.109, 6.318], [-1.275, -0.006, 6.312], [-3.832, -2.54, 6.32], [-1.276, -2.565, 6.325], [-6.385, -7.663, 6.329], [-5.151, -5.115, 7.242], [-2.514, -5.116, 7.242], [-7.646, -7.62, 7.244], [-2.568, -2.592, 7.246], [-5.124, -7.62, 7.244], [-5.096, -2.592, 7.247], [-5.076, -6.398, 8.118], [-2.589, -6.399, 8.119], [-2.595, -3.814, 8.139], [-5.069, -3.813, 8.14], [-2.54, -1.279, 8.144], [-5.123, -1.279, 8.144], [-1.276, -1.232, 8.57], [-3.832, -4.249, 8.672], [-3.832, -6.02, 8.706], [-6.387, -5.204, 10.148], [-3.828, -1.48, 10.473], [-3.851, -7.279, 12.036], [-3.842, -4.756, 12.688], [-1.276, -2.661, 13.824], [-6.395, -6.71, 14.144], [-3.838, -4.661, 15.296], [-3.828, -2.199, 16.134], [-3.824, -7.778, 17.254], [-1.281, -4.181, 17.616], [-3.816, -2.08, 18.753]]}}], "notes_on_the_results": {"notes": ["the search could add or remove atoms at the chemical potentials given, as if from a reservoir, and the interface energy includes what that gained; had the two crystals been their only source, with pure elements left over, the same cells would give 4.48 J/m², or less if those elements reacted in turn"]}, "run_times": ["structure search with the learned potential PET-MAD (128 atoms): 827 s on 16 vCPUs (AMD EPYC).", "r²SCAN relaxation in our DFT code (128 atoms): 146 s on 16 vCPUs (AMD EPYC).", "r²SCAN single point in our DFT code (128 atoms): 351 s on 16 vCPUs (Intel Xeon)."]}